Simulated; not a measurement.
{"formula": "SrNiC2", "space_group": "Amm2", "property": "band gap under pressure", "method": {"name": "r²SCAN, from cells of slightly less and more volume with the shape and atoms relaxed, at 0 K", "program": "dft", "known_error": "In our tests of r²SCAN on nine mostly stiff crystals without moments, the gap's dE/d ln V was on average 1.0 eV from the measured one and its dE/dP 7 meV per GPa, though a soft crystal's error per GPa can be many times that."}, "notes": ["The remaining notes are on the crystal's structure and ground state.", "In an intermetallic compound, boride, carbide or silicide of a transition metal, the gap in r²SCAN can be too wide as well as too narrow."], "caution": "Some of these results are doubtful; see the notes after them.", "values": {"gap_slope_with_pressure_meV_per_GPa": 1.8, "gap_slope_with_log_volume_eV": -0.19, "least_direct_gap_slope_with_log_volume_eV": 0.63, "hydrostatic_bulk_modulus_GPa": 103}, "structure": {"cell": {"a": 4.01, "b": 4.573, "c": 6.119}, "sites": [["Sr", "2a", 0, 0, 0], ["Ni", "2b", 0.5, 0, 0.3805], ["C", "4e", 0.5, 0.1452, 0.6871]], "relaxed_in": "r²SCAN", "starting_structure": "a calculated one from the Alexandria database"}, "ground_state": {"method": "r²SCAN", "program": "dft", "energy_above_hull_meV_per_atom": 0, "band_gap_eV": 0.18, "magnetic_order": "none"}, "notes_on_the_results": {"notes": ["With 1% less and more volume (steps of 0.01 in ln V), and the shape and atoms relaxed, the pressure changes by +1.06 and −1.01 GPa, which is a bulk modulus of 103 GPa. Each 1% of volume changes a by 0.52%, b by 0.22% and c by 0.26%.", "The r²SCAN gap changes by +2 meV when squeezed and by −2 meV when stretched, so dE/d ln V is −0.19 eV and dE/dP is 1.8 meV per GPa.", "The least direct gap changes by −6 meV when squeezed and by +6 meV when stretched, so its dE/d ln V is 0.63 eV and its dE/dP is −6.1 meV per GPa.", "A slope of under 1 eV in the volume is within the method's error, so even its sign is unsure."]}, "run_times": {"this_property": ["r²SCAN relaxation in a fixed cell, 6 runs (4 atoms, 640 k-points): from 10 s (1 step) to 21 s (5 steps) on 4 vCPUs (AMD EPYC), summing to 84 s.", "r²SCAN single point with band energies, 3 runs (4 atoms, 384 k-points, bands at 359 k-points): 14 to 18 s each on 4 vCPUs (AMD EPYC), summing to 47 s.", "Together these used 8.7 vCPU-minutes."]}}